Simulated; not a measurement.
{"formula": "Ni7GaBi2As2", "space_group": "I4/mmm", "property": "orbital make-up of the electronic states", "method": {"name": "r²SCAN, with Löwdin's projections of the states", "program": "our DFT code", "known_error": "In our tests on 61 crystals, our DFT code and VASP agreed within 0.05 eV on a centre and 1 point on a share nine times in ten, but another choice of orbitals often changes a share by 10 to 60% of itself, and typically moves a centre by 0.1 eV, or by 0.3 for an early metal's d and 0.7 for a metal's p."}, "notes": ["Our DFT code projects the states on free atoms' orbitals, made orthogonal by Löwdin's method, and our own script averages over energy, so counts and shares are approximate.", "A shell's centre is the mean energy of the middle 80% of its filled states, over all its element's atoms, and its marks are the means around their 10% and 90% points. Its count includes its share of the bonds, so a formally empty shell has one too.", "Energies are from the Fermi level, and states are counted down to −12 eV, or −17 for Ga 4s, Ga 4p, Bi 6s, Bi 6p, As 4s and As 4p. A shell may have gaps between its marks, so its centre is a mean and needn't be a level. Weight in a distant band can pull a mark far out, and the centre too.", "Densities of states are of both spins, and are converged to about 5%, except beside narrow peaks and in dips. Those at the Fermi level are averaged over about 0.1 eV, so beside a steep edge they take in its tail.", "The rest of the states lies in shells that aren't named, such as most elements' outer s, or in no orbital, as between the atoms. Most metals' empty p shells aren't projected on, so their neighbours' counts and shares take in part of that weight.", "These states are calculated without spin–orbit coupling, which would split Bi 6p."], "structure": {"cell": {"a": 3.668, "c": 28.094}, "sites": [["Ni", "2a", 0, 0, 0], ["Ni", "4e", 0, 0, 0.1921], ["Ni", "8g", 0, 0.5, 0.0605], ["Ga", "2b", 0, 0, 0.5], ["Bi", "4e", 0, 0, 0.2905], ["As", "4e", 0, 0, 0.1103]], "relaxed_in": "r²SCAN", "starting_structure": "a calculated one from the Alexandria database"}, "values": {"filled_shells": {"Ni 3d": {"electrons_per_atom": 8.9, "centre_eV": -1.97, "lower_mark_eV": -3.7, "upper_mark_eV": -0.8}, "Ga 4s": {"electrons_per_atom": 1.3, "centre_eV": -7.57, "lower_mark_eV": -9.2, "upper_mark_eV": -2.7}, "Ga 4p": {"electrons_per_atom": 2.6, "centre_eV": -4.04, "lower_mark_eV": -6.7, "upper_mark_eV": -1.6}, "Bi 6s": {"electrons_per_atom": 1.8, "centre_eV": -11.19, "lower_mark_eV": -13.0, "upper_mark_eV": -6.0}, "Bi 6p": {"electrons_per_atom": 3.2, "centre_eV": -3.52, "lower_mark_eV": -6.9, "upper_mark_eV": -0.9}, "As 4s": {"electrons_per_atom": 1.7, "centre_eV": -11.51, "lower_mark_eV": -12.4, "upper_mark_eV": -6.3}, "As 4p": {"electrons_per_atom": 3.7, "centre_eV": -3.79, "lower_mark_eV": -5.7, "upper_mark_eV": -0.9}}, "states_at_the_fermi_level_per_eV_per_atom": 0.37, "mean_states_per_eV_per_atom_in_ranges_from_the_fermi_level": {"−1.5 to 0 eV": 1.32, "−0.3 to 0 eV": 0.39, "0 to 0.3 eV": 0.39, "0 to 1.5 eV": 0.45}, "shares_at_the_fermi_level_percent": {"Ni 3d": 55, "Bi 6p": 17, "As 4p": 14, "Bi 6s": 2, "Ga 4p": 2, "Ga 4s": 1, "As 4s": 1, "the rest": 8}, "states_at_the_fermi_level_per_eV_per_atom_of_its_element": {"Ni 3d": 0.35, "Ga 4s": 0.046, "Ga 4p": 0.091, "Bi 6s": 0.052, "Bi 6p": 0.39, "As 4s": 0.015, "As 4p": 0.31}}, "ground_state": {"method": "r²SCAN", "program": "our DFT code", "energy_above_hull_meV_per_atom": 68, "magnetic_order": "none"}, "notes_on_the_results": {"notes": ["Within 1.5 eV of the Fermi level the density of states, per eV and atom and averaged over about 0.1 eV, is highest (2.60) at the lower end of that range. Within 1.5 eV of the Fermi level it is lowest (0.35) at −0.05 eV."]}, "run_times": {"this_property": ["Our DFT code, r²SCAN single point with density of states (12 atoms, 10×10×10 k-mesh, 18×18×18 k-mesh for the density of states): 2.8 min on 16 vCPUs (Intel Xeon)."]}}